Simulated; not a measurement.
{"formula": "PbSe2", "space_group": "I4/mcm", "property": "Seebeck coefficient against doping and temperature", "of": {"carriers": "electrons"}, "method": {"name": "Boltzmann equation at a constant relaxation time, on HSE06's bands with spin–orbit coupling, as our own script fitted them to its levels and r²SCAN's", "program": "The DFT code and BoltzTraP2 26.3.1", "known_error": "In our tests on five undoped semimetals at 300 K, it had the wrong sign in two, and missed the measured coefficients by 8 to 79 μV/K, while it gave another, Fe₂VAl, a false gap of about 1 eV. In later tests with the DFT code on ScAs and WSi₂, whose bands overlap by over 1 eV, it had the right signs, and missed their small coefficients by up to 7 μV/K. Our only test on a doped crystal whose bands overlap by over 0.1 eV in r²SCAN was Cu₃SbSe₄, which is really a semiconductor, and there it missed measured coefficients by up to 370 μV/K."}, "notes": ["BoltzTraP2 interpolated the bands from 269 k-points that symmetry leaves distinct, and misses further points near the edges by about 1 meV.", "Each mass is that of one parabolic band with as many electrons and the same conductivity or Seebeck coefficient. Those are of the electrons alone, and count the undoped crystal's own among them.", "The values without an axis are for grains of all orientations side by side.", "While one sign of carrier conducts, the coefficient depends on how the relaxation time changes with energy, and not on its length. The second set of values has scattering in proportion to the density of states, which in doped crystals missed measurements by more, nearly always falling short, and sometimes had the wrong sign. Among undoped semimetals it had the measured sign in CoSi, NbP, NbAs, TaAs and ScAs, but on r²SCAN's bands not in Fe₂VAl.", "Doping only moves the Fermi level in the static crystal's bands, which is crude at 10²¹ per cm³. Phonon drag and polarons are left out, and whether the crystal can be so doped or so heated isn't calculated."], "caution": "Some of these results are doubtful; see the notes after them.", "values": {"net_doping_per_cm3": [1e+18, 1e+19, 1e+20, 1e+21], "seebeck_coefficient_microvolt_per_K": {"300 K": [-47, -70, -45, null], "600 K": [-54, -79, -84, null], "900 K": [-48, -65, -107, null]}, "seebeck_coefficient_with_scattering_by_density_of_states_microvolt_per_K": {"300 K": [13, -18, -16, null], "600 K": [-15, -23, -31, null], "900 K": [-37, -38, -38, null]}, "seebeck_coefficient_by_axis_microvolt_per_K": {"a": {"300 K": [-72, -85, -45, null], "600 K": [-67, -92, -85, null], "900 K": [-45, -64, -108, null]}, "c": {"300 K": [-5, -39, -45, null], "600 K": [-28, -51, -83, null], "900 K": [-55, -67, -105, null]}}, "conductivity_over_relaxation_time_1e18_per_ohm_m_s": {"300 K": [3.2, 4.0, 17, null], "600 K": [5.0, 5.6, 17, null], "900 K": [8.0, 8.4, 17, null]}, "conductivity_over_relaxation_time_by_axis_1e18_per_ohm_m_s": {"a": {"300 K": [3.1, 4.1, 19, null], "600 K": [4.9, 5.6, 18, null], "900 K": [8.4, 8.8, 18, null]}, "c": {"300 K": [3.6, 3.9, 15, null], "600 K": [5.2, 5.5, 14, null], "900 K": [7.3, 7.6, 14, null]}}, "undoped_seebeck_coefficient_microvolt_per_K": {"300 K": -43, "600 K": -50, "900 K": -46}, "undoped_seebeck_coefficient_with_scattering_by_density_of_states_microvolt_per_K": {"300 K": 17, "600 K": -15, "900 K": -37}, "undoped_seebeck_coefficient_by_axis_microvolt_per_K": {"a": {"300 K": -69, "600 K": -64, "900 K": -42}, "c": {"300 K": -1, "600 K": -26, "900 K": -53}}, "undoped_conductivity_over_relaxation_time_1e18_per_ohm_m_s": {"300 K": 3.2, "600 K": 5.0, "900 K": 8.0}, "undoped_conductivity_over_relaxation_time_by_axis_1e18_per_ohm_m_s": {"a": {"300 K": 3.0, "600 K": 4.9, "900 K": 8.4}, "c": {"300 K": 3.6, "600 K": 5.2, "900 K": 7.2}}, "undoped_carriers_of_each_sign_per_cm3": {"300 K": 7.6e+18, "600 K": 1.5e+19, "900 K": 2.9e+19}, "fermi_level_above_the_conduction_band_bottom_eV": {"300 K": [0.04, 0.06, 0.23, null], "600 K": [0.03, 0.05, 0.22, null], "900 K": [0.04, 0.06, 0.2, null]}, "conductivity_mass_in_electron_masses": {"300 K": [0.12, 0.13, 0.16, null], "600 K": [0.14, 0.14, 0.17, null], "900 K": [0.16, 0.16, 0.18, null]}, "seebeck_mass_in_electron_masses": {"300 K": [0.28, 0.28, 0.33, null], "600 K": [0.3, 0.3, 0.33, null], "900 K": [0.32, 0.32, 0.35, null]}, "highest_power_factor_over_relaxation_time_1e10_W_per_m_K2_s": {"300 K": 3.9, "600 K": 12, "900 K": 21}, "doping_at_that_power_factor_per_cm3": {"300 K": 5e+19, "600 K": 1e+20, "900 K": 2e+20}, "seebeck_coefficient_at_that_power_factor_microvolt_per_K": {"300 K": -63, "600 K": -86, "900 K": -93}, "with_a_coefficient_of_at_least_100_microvolt_per_K": {"highest_power_factor_over_relaxation_time_1e10_W_per_m_K2_s": {"600 K": 11, "900 K": 21}, "doping_at_that_power_factor_per_cm3": {"600 K": 6e+19, "900 K": 1e+20}, "seebeck_coefficient_at_that_power_factor_microvolt_per_K": {"600 K": -100, "900 K": -100}}, "overlap_of_these_bands_eV": 0.11}, "structure": {"cell": {"a": 6.445, "c": 7.728}, "sites": [["Pb", "4a", 0, 0, 0.25], ["Se", "8h", 0.1303, 0.6303, 0]], "relaxed_in": "r²SCAN+rVV10", "starting_structure": "a calculated one from the Materials Project"}, "ground_state": {"method": "r²SCAN+rVV10", "program": "dft", "energy_above_hull_meV_per_atom": 30, "magnetic_order": "none"}, "notes_on_the_results": {"notes": ["The bands are r²SCAN's, corrected by a fit to HSE06's own levels at 61 k-points. Near the edges the fit misses a point that is left out of it by about 7 meV, on average.", "The bands have an overlap of 0.11 eV, against an overlap of 0.22 eV in r²SCAN with spin–orbit coupling. A narrow gap or an overlap can change much with the method, and these results with it. HSE06 was made self-consistent on a thin k-mesh, which can widen a narrow gap by about 0.05 eV.", "Within 0.3 eV of their bottom, the conduction bands have minima at a point near k = (0.77, 0.23, 0) (4 valleys). Here k is in the reciprocal axes of the conventional cell. Valleys with a barrier of under 15 meV between them count as one.", "If the real crystal has a gap, even HSE06 may leave it too narrow or closed, since the structure was relaxed without one, which can move the bonds that set it.", "The undoped crystal's own electrons and holes change the coefficient by 10 μV/K or more up to 10¹⁹ per cm³ at 300 K, up to 10¹⁹ at 600 K and up to 10²⁰ at 900 K, and the second set's often at heavier doping and lower temperature too. Those values hang on the overlap, and on giving electrons and holes the same relaxation time.", "The undoped values hang on the overlap, and the coefficient above all on the assumption that electrons and holes have the same relaxation time. At 300 K the two sets disagree even in its sign, so the bands alone don't settle it.", "A null Seebeck coefficient at one doping is where the Fermi level would lie over 0.5 eV beyond the overlap, which wasn't calculated.", "The highest power factor is sought among the dopings of 10¹⁷ to 10²¹ per cm³ that give the coefficient the carriers' own sign, and leave the Fermi level within 0.5 eV of the overlap. At 300, 600 and 900 K its coefficient is under 100 μV/K in size, so the carriers' own conduction of heat would leave a poor thermoelectric.", "The remaining notes are on the crystal's structure and ground state.", "The ground state's bands, in r²SCAN+rVV10, touch or overlap only slightly, and that functional can close a real gap."]}, "run_times": {"this_property": ["r²SCAN single point, 3 runs (6 atoms): from 5 s (75 k-points) to 10 s (576 k-points) on 4 vCPUs (AMD EPYC), summing to 21 s.", "r²SCAN single point with band energies, 3 runs (6 atoms, 128 k-points): from 8 s (bands at 28 k-points) to 11 s (bands at 95 k-points) on 4 vCPUs (AMD EPYC), summing to 27 s.", "r²SCAN single point with band energies (6 atoms, 128 k-points, bands at 427 k-points): 12 s on 16 vCPUs (AMD EPYC).", "r²SCAN+SOC single point with band energies, 5 runs (6 atoms, 5×5×5 k-mesh): from 8 s (bands at 36 k-points) to 16 s (bands at 137 k-points) on 16 vCPUs (AMD EPYC), summing to 60 s.", "r²SCAN+SOC single point with band energies (6 atoms, 5×5×5 k-mesh, bands at 6 k-points): 13 s on 4 vCPUs (AMD EPYC).", "Gaussian-process model of a hybrid's correction to the bands, 4 runs: 1 to 2 s each on 4 vCPUs (AMD EPYC), summing to 6 s.", "HSE06+SOC single point with band energies, 3 runs (6 atoms, 3×3×3 k-mesh, light settings): from 53 s (bands at 17 k-points) to 74 s (bands at 21 k-points) on 16 vCPUs (AMD EPYC), summing to 3.1 min.", "BoltzTraP2, band interpolation and Boltzmann transport (6 atoms, 5 bands, 269 irreducible k-points): 10 s on 4 vCPUs (AMD EPYC).", "BoltzTraP2, band interpolation and search for valleys (6 atoms, 5 bands, 269 irreducible k-points): 9 s on 4 vCPUs (AMD EPYC).", "Together these used 74 vCPU-minutes."]}}